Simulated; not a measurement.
{"formula": "Y3Au2Ga9", "space_group": "Immm", "property": "plasma frequency and Fermi velocity", "method": {"name": "r²SCAN", "program": "The DFT code and BoltzTraP2 26.3.1", "known_error": "In our tests on 28 metals, its plasma frequencies missed the measured ones by 13% in the median and were mostly too high, most of all in the magnets Fe and FeSn, at 1.7 and 2.6 times the measured."}, "notes": ["BoltzTraP2 interpolated the bands from 980 irreducible k-points. The sums over the Fermi surface are at 300 K, without spin–orbit coupling. The plasma frequency is Drude's, unscreened. All electrons are taken to have one mean free path λ, which isn't calculated. Correlations that make electrons heavier are left out."], "structure": {"cell": {"a": 4.2, "b": 10.192, "c": 12.304}, "sites": [["Y", "2a", 0, 0, 0], ["Y", "4i", 0, 0, 0.3222], ["Au", "4h", 0, 0.2217, 0.5], ["Ga", "2d", 0.5, 0, 0.5], ["Ga", "8l", 0, 0.274, 0.138], ["Ga", "8l", 0, 0.378, 0.3326]], "relaxed_in": "r²SCAN", "starting_structure": "a calculated one from the Alexandria database"}, "values": {"plasma_frequency_eV": 4.15, "rms_fermi_velocity_1e5_m_per_s": 6.72, "resistivity_times_mean_free_path_1e-16_ohm_m2": 20.5, "lowest_plasma_frequency_eV": 3.27, "highest_plasma_frequency_eV": 4.64, "resistivity_times_mean_free_path_along_best_axis_1e-16_ohm_m2": 17.8, "resistivity_times_mean_free_path_along_worst_axis_1e-16_ohm_m2": 29.0}, "ground_state": {"method": "r²SCAN", "program": "dft", "energy_above_hull_meV_per_atom": 19, "magnetic_order": "none"}, "notes_on_the_results": {"notes": ["The plasma frequency is 4.64 eV along b, 4.41 along a and 3.27 along c, with a root mean square of 4.15. On their own k-mesh, these sums have 0.27 states per eV and atom at the Fermi level.", "The resistivity times λ is 17.8 × 10⁻¹⁶ Ω m² along a, 17.9 along b and 29.0 along c, with a harmonic mean of 20.5."]}, "run_times": {"this_property": ["r²SCAN single point with band energies, 7 runs (14 atoms, 160 k-points): from 11 s (bands at 60 k-points) to 43 s (bands at 980 k-points) on 16 vCPUs (AMD EPYC), summing to 3.2 min.", "BoltzTraP2, band interpolation and Boltzmann transport, 4 runs (14 atoms, 5 bands): from 5 s (60 irreducible k-points) to 8 s (980 irreducible k-points) on 4 vCPUs (AMD EPYC), summing to 26 s.", "Together these used 52 vCPU-minutes."]}}